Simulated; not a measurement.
{"formula": "S4Br2O15", "space_group": "P1", "property": "electric field gradients and quadrupole couplings", "method": {"name": "r²SCAN+rVV10", "program": "dft", "known_error": "In our tests on 74 crystals, 83 quadrupole couplings of various elements lay typically 10% from the measured ones, and within 25% four times in five, though small ones can be far off."}, "notes": ["The gradients are for atoms at rest. Vzz is the tensor's principal value of largest size. A coupling is the size of eQVzz/h, for the isotope's tabulated quadrupole moment Q (Stone, IAEA, INDC(NDS)-0833, 2021). A site's number counts its element's sites in the structure's order.", "The remaining notes are on the crystal's structure and ground state.", "The gap in r²SCAN+rVV10 is typically 20 to 30% too narrow, by our tests."], "caution": "Some of these results are doubtful; see the notes after them.", "structure": {"cell": {"a": 5.322, "b": 6.574, "c": 8.725, "alpha": 95.52, "beta": 94.21, "gamma": 108.46}, "sites": [["S", "1a", 0, 0, 0], ["S", "1a", 0.1665, 0.5193, 0.6301], ["S", "1a", 0.5753, 0.0433, 0.4188], ["S", "1a", 0.8228, 0.5541, 0.058], ["Br", "1a", 0.2985, 0.9935, 0.725], ["Br", "1a", 0.5236, 0.5792, 0.3347], ["O", "1a", 0.0525, 0.0742, 0.161], ["O", "1a", 0.0817, 0.5449, 0.0397], ["O", "1a", 0.1713, 0.532, 0.4603], ["O", "1a", 0.2528, 0.9613, 0.9455], ["O", "1a", 0.3022, 0.3819, 0.6886], ["O", "1a", 0.3203, 0.0164, 0.4914], ["O", "1a", 0.3949, 0.7574, 0.7107], ["O", "1a", 0.4775, 0.8257, 0.2846], ["O", "1a", 0.5836, 0.3827, 0.0082], ["O", "1a", 0.6171, 0.2109, 0.3204], ["O", "1a", 0.7884, 0.0284, 0.5205], ["O", "1a", 0.7801, 0.7534, 0.9782], ["O", "1a", 0.84, 0.6353, 0.2377], ["O", "1a", 0.8834, 0.1002, 0.8912], ["O", "1a", 0.9132, 0.5159, 0.6755]], "relaxed_in": "r²SCAN+rVV10", "starting_structure": "a guess, made by putting other elements into another crystal's structure, and relaxing or resizing it with learned potentials"}, "values": {"sites": {"S1": {"Vzz_1e21_V_per_m2": -8.79, "asymmetry": 0.79, "isotope": "33S", "quadrupole_coupling_size_MHz": 14.7, "highest_NQR_line_MHz": 8.11}, "S2": {"Vzz_1e21_V_per_m2": 7.69, "asymmetry": 0.7, "isotope": "33S", "quadrupole_coupling_size_MHz": 12.9, "highest_NQR_line_MHz": 6.96}, "S3": {"Vzz_1e21_V_per_m2": 6.94, "asymmetry": 0.95, "isotope": "33S", "quadrupole_coupling_size_MHz": 11.6, "highest_NQR_line_MHz": 6.64}, "S4": {"Vzz_1e21_V_per_m2": -9.32, "asymmetry": 0.51, "isotope": "33S", "quadrupole_coupling_size_MHz": 15.6, "highest_NQR_line_MHz": 8.15}, "Br1": {"Vzz_1e21_V_per_m2": -137, "asymmetry": 0.15, "Vzz_axis": "at 86° to its shortest bond (to O)", "isotope": "79Br", "quadrupole_coupling_size_MHz": 1025, "highest_NQR_line_MHz": 514}, "Br2": {"Vzz_1e21_V_per_m2": -134, "asymmetry": 0.14, "Vzz_axis": "at 87° to its shortest bond (to O)", "isotope": "79Br", "quadrupole_coupling_size_MHz": 1002, "highest_NQR_line_MHz": 503}, "O1": {"Vzz_1e21_V_per_m2": 11.5, "asymmetry": 0.03, "isotope": "17O", "quadrupole_coupling_size_MHz": 7.15, "highest_NQR_line_MHz": 2.14}, "O2": {"Vzz_1e21_V_per_m2": 11.6, "asymmetry": 0.11, "isotope": "17O", "quadrupole_coupling_size_MHz": 7.15, "highest_NQR_line_MHz": 2.14}, "O3": {"Vzz_1e21_V_per_m2": 13.9, "asymmetry": 0.44, "isotope": "17O", "quadrupole_coupling_size_MHz": 8.58, "highest_NQR_line_MHz": 2.48}, "O4": {"Vzz_1e21_V_per_m2": 15.2, "asymmetry": 0.93, "isotope": "17O", "quadrupole_coupling_size_MHz": 9.39, "highest_NQR_line_MHz": 2.51}, "O5": {"Vzz_1e21_V_per_m2": 12.5, "asymmetry": 0.36, "isotope": "17O", "quadrupole_coupling_size_MHz": 7.71, "highest_NQR_line_MHz": 2.26}, "O6": {"Vzz_1e21_V_per_m2": 14.4, "asymmetry": 0.64, "isotope": "17O", "quadrupole_coupling_size_MHz": 8.9, "highest_NQR_line_MHz": 2.5}, "O7": {"Vzz_1e21_V_per_m2": 21.5, "asymmetry": 0.72, "isotope": "17O", "quadrupole_coupling_size_MHz": 13.3, "highest_NQR_line_MHz": 3.69}, "O8": {"Vzz_1e21_V_per_m2": 21.3, "asymmetry": 0.8, "isotope": "17O", "quadrupole_coupling_size_MHz": 13.2, "highest_NQR_line_MHz": 3.6}, "O9": {"Vzz_1e21_V_per_m2": 11.5, "asymmetry": 0.09, "isotope": "17O", "quadrupole_coupling_size_MHz": 7.14, "highest_NQR_line_MHz": 2.14}, "O10": {"Vzz_1e21_V_per_m2": 12.2, "asymmetry": 0.33, "isotope": "17O", "quadrupole_coupling_size_MHz": 7.56, "highest_NQR_line_MHz": 2.22}, "O11": {"Vzz_1e21_V_per_m2": 11.6, "asymmetry": 0.27, "isotope": "17O", "quadrupole_coupling_size_MHz": 7.16, "highest_NQR_line_MHz": 2.12}, "O12": {"Vzz_1e21_V_per_m2": 17.0, "asymmetry": 0.71, "isotope": "17O", "quadrupole_coupling_size_MHz": 10.5, "highest_NQR_line_MHz": 2.92}, "O13": {"Vzz_1e21_V_per_m2": 17.2, "asymmetry": 0.8, "isotope": "17O", "quadrupole_coupling_size_MHz": 10.6, "highest_NQR_line_MHz": 2.91}, "O14": {"Vzz_1e21_V_per_m2": 11.7, "asymmetry": 0.14, "isotope": "17O", "quadrupole_coupling_size_MHz": 7.26, "highest_NQR_line_MHz": 2.17}, "O15": {"Vzz_1e21_V_per_m2": 11.8, "asymmetry": 0.27, "isotope": "17O", "quadrupole_coupling_size_MHz": 7.31, "highest_NQR_line_MHz": 2.16}}}, "ground_state": {"method": "r²SCAN+rVV10", "program": "dft", "energy_above_hull_meV_per_atom": 37, "magnetic_order": "none"}, "notes_on_the_results": {"notes": ["By Löwdin's projections, Br1's p orbital along the axis of Vzz holds 1.97 electrons, and the two across it 0.93 each on average; Br2's p orbital along the axis of Vzz holds 1.97 electrons, and the two across it 0.94 each on average. These counts move charge from anions to cations, so they compare only between sites with like neighbours, and to about 0.03 electron. In our tests such counts followed large changes of a gradient, but not always those of about 10%.", "Where the asymmetry is near 1, Vzz's sign and axis say little."]}, "run_times": {"this_property": ["r²SCAN+rVV10 single point with electric field gradients (21 atoms, 140 k-points): 10 s on 16 vCPUs (AMD EPYC).", "r²SCAN+rVV10 single point (21 atoms, 140 k-points): 39 s on 16 vCPUs (Intel Xeon).", "Together these used 13 vCPU-minutes."]}}